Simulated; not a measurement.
{"formula": "MgCo3Ru3P4", "space_group": "P-6m2", "property": "magnetocrystalline anisotropy and orbital moments", "method": {"name": "r²SCAN with spin–orbit coupling, in the projected form, by second variation, summed by tetrahedra, without the spins' canting", "program": "dft", "known_error": "On 20 ferromagnetic metals in our tests, given their measured structures and orders, it had the measured easy direction for 16 and the anisotropy constant within a factor of two for 10, but another order can reverse its sign. r²SCAN has no unique form for spins that can tilt. On 60 random magnets with small cells, in the DFT code but with smearing, older PAW data and coarser k-meshes, the spin–orbit part in its multicollinear form, which we trust less, differed from the projected form's by a median of 21%, and had the other sign for 6."}, "notes": ["The anisotropy is for 0 K, and includes the dipolar energy. We haven't tested the orbital moments against measurements.", "The remaining notes are on the crystal's structure and ground state.", "r²SCAN puts the magnetic metals Cr, Fe and Co too low in energy beside many of their compounds, so one that has been made can seem unstable, most of all where that element is among its competing phases.", "r²SCAN can give a metal moments that are too large, or that the real one lacks, and can choose the wrong order."], "values": {"anisotropy_constant_MJ_per_m3": -0.1, "anisotropy_energy_meV_per_magnetic_atom": -0.03, "easy_plane_at_right_angles_to": "c", "direction_is_clear_of_the_k_point_error": true, "orbital_moments_μB": {"spins along c": {"Co": 0.031}, "spins along a": {"Co": 0.017}}}, "structure": {"cell": {"a": 6.953, "c": 3.264}, "sites": [["Mg", "1a", 0, 0, 0], ["Co", "3j", 0.5436, 0.4564, 0], ["Ru", "3k", 0.195, 0.805, 0.5], ["P", "1c", "1/3", "2/3", 0], ["P", "3k", 0.8095, 0.1905, 0.5]], "relaxed_in": "r²SCAN", "starting_structure": "a calculated one from the Open Quantum Materials Database"}, "ground_state": {"method": "r²SCAN", "program": "dft", "energy_above_hull_meV_per_atom": 19, "magnetic_order": "antiferromagnetic"}, "notes_on_the_results": {"notes": ["In the calculated order, spins are parallel out to 2.57 Å, and opposed in all of the Co–Co pairs at 3.26 Å and in all at 4.15 Å. The real crystal's pattern can be another.", "Spin–orbit coupling is added to the collinear state by second variation. In r²SCAN the spin moments within atomic spheres are Co ±0.65 μB.", "The spins lie in the plane at right angles to c. Along c they cost 0.0297 meV per magnetic atom more, so K = −0.105 MJ/m³, to within about 0.020 from the k-points and how they are summed.", "In meV per magnetic atom, the energy along a less that along c is made of −0.0188 from spin–orbit coupling in second variation with smearing, −0.0068 from removing the smearing and −0.0041 from the dipolar fields between the atoms (without a sample's shape). Half the change in each element's spin–orbit energy is Mg +0.0000, Co +0.0016, Ru −0.0198, P −0.0004. That splits what two elements cause together equally between them, and would add up to the first part if second order were exact.", "Orbital moments are means over a site's atoms, projected on orthogonalised (Löwdin) atomic orbitals, in second variation, and positive where parallel to the atom's spin.", "The dipolar part is summed over the spin density of the run without spin–orbit coupling. It leaves out each atom's field on itself, taking an atom to be all the points that lie nearest to it.", "In its projected form, r²SCAN sees the spin density only along the direction that is being tested, so a tilt of the spins away from that direction has no exchange field. Symmetry lets the spins cant when they lie along some of these directions. The projected form leaves out the energy of that canting, which can exceed the whole anisotropy, and reverse its sign.", "The finest k-mesh has 1,296 points. The directions' energies are summed on it by tetrahedra, which have no smearing but converge more slowly with the k-mesh. The density, the spin and orbital moments and the elements' shares have a Gaussian smearing of 0.1 eV. The PAW data and the cutoff, of 561 eV, are the defaults of the DFT code."]}, "run_times": {"this_property": ["r²SCAN single point (22 atoms, 162 k-points, spin-polarised): 30 s on 8 vCPUs (Intel Xeon).", "NumPy and SciPy, dipolar sum over the spin density: 10 s on 8 vCPUs (Intel Xeon).", "r²SCAN single point with force-theorem magnetic anisotropy, continued from the converged state (22 atoms, 162 k-points, 1,296-point k-mesh for the non-self-consistent bands, spin-polarised): 4.8 min on 8 vCPUs (Intel Xeon).", "Together these used 44 vCPU-minutes."]}}